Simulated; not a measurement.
{"formula": "BaHfSi3O9", "space_group": "P-6c2", "property": "barrier to an ion's migration", "of": {"ion": "Ba", "charge": 2, "mechanism": "vacancy", "path": "the easiest that leads in all three directions"}, "method": {"name": "r²SCAN in a supercell, on paths from nudged elastic bands in the learned potential PET-MAD", "program": "The DFT code, with UPET 0.3.1 and ASE 3.30 for the paths", "known_error": "For doubly charged ions in crystals without moments we have compared only four barriers with measurements, which plain r²SCAN missed by 0.1 to 0.3 eV, three of them too low; the highest of those barriers is about 2.7 eV."}, "notes": ["The barrier is the least energy, above the lowest form of one isolated vacancy, at which the hops that were found join into one network in three directions. The energy to make the vacancy, its binding to other defects, and zero-point motion are left out.", "The supercell has 84 atoms and repeats every 10.0 Å, with the crystal's lattice held. The vacancy is made by removing Ba²⁺, against a uniform background charge, so no polaron goes with it.", "The potential's own figures come from structures that the learned potential PET-MAD relaxed and DFT didn't. The potential was trained on r²SCAN, and has no notion of charge.", "Within one search, any second potential only recalculates the energies, with no atom moved, and its figures aren't given here.", "The search follows a limited number of forms and hops, and can miss a lower path.", "Fixed settings of the search for hops, unless a run says otherwise: BFGS relaxes the defect's forms to 0.015 eV/Å or for 150 steps, whichever comes first. Each hop is first relaxed halfway along, in up to 5 of the roomiest ways past the atoms in between. Only hops that may bear on a barrier, and a few more, get a band, by one of those ways. Another way gets one only if its middle lies below that band's top, so a lower way can be missed. A band starts with 5 to 9 images between its ends, and has springs of 1 eV/Å² and the improved tangent. FIRE moves it to 0.3 eV/Å or for 25 steps, and then, with its top image climbing and looser limits for the others, to 0.04 eV/Å or for 80 steps. A band that passes a resting place is split there. A top image that hasn't settled is then moved on its own, by BFGS. A hop is given up if its ends relax to other places, if over 0.12 eV/Å is left on its top image, or if an atom jumps over 2.2 Å between images. In a larger cell BFGS relaxes each form and saddle to 0.01 eV/Å or for 110 steps, with a saddle kept from moving along its unstable mode, or along its band if none is found. It counts as lost there if its fastest atom's distance to one of its 4 nearest neighbours changes by over 0.3 Å. Any band still running 120 minutes into the search is stopped, and so is any relaxation at 180 minutes.", "Fixed settings of the denser bands in PET-MAD: up to 12 hops that still have no saddle, and may decide the easiest path or the barrier that was asked for, get such bands from two starts, and keep the lower. Those have 7 to 35 images between their ends, whatever number the run has set, and springs of 5 eV/Å². FIRE moves them whole for up to 250 steps, and only then do their top images climb, by BFGS. They are given up 220 minutes into the search, and in this potential the search's other two limits on time are 180 minutes longer than usual.", "Fixed settings of DFT's correction of a hop: it takes up to 10 quasi-Newton steps, which start from the potential's force constants and move no atom over 0.2 Å. They end once the next is predicted to change the energy by under 0.02 eV, or 0.06 after the last that is allowed, and that change is added. A saddle whose first forces reach 0.15 eV/Å (rms) is also tested by a step off it, if any step is left.", "The values leave out spin–orbit coupling.", "The remaining notes are on the crystal's structure and ground state.", "The gap in r²SCAN is typically 20 to 30% too narrow, by our tests."], "caution": "Some of these results are doubtful; see the notes after them.", "structure": {"cell": {"a": 6.772, "c": 10.021}, "sites": [["Ba", "2a", 0, 0, 0], ["Hf", "2c", "1/3", "2/3", 0], ["Si", "6k", 0.4443, 0.0529, 0.25], ["O", "6k", 0.4202, 0.2827, 0.25], ["O", "12l", 0.0869, 0.4081, 0.1165]], "relaxed_in": "r²SCAN", "starting_structure": "a calculated one from the Materials Project"}, "values": {"barrier_in_all_three_directions_eV": 2.97, "hops_calculated_in_DFT": [{"between": "two Ba sites", "length_Å": 6.77, "direction": "along a", "saddle_above_the_lowest_form_eV": 2.97}], "neighbours_of_the_moving_ion": {"at_the_limiting_saddle": "6 O at 2.48 to 2.71 Å and 4 Si at 3.06 to 3.22 Å", "nearest_other_atom_there": "O at 3.48 Å", "nearest_O_there_had_they_not_moved": "2.18 to 2.97 Å", "nearest_O_when_it_is_on_its_lattice_site": "6 at 2.78 Å"}, "by_the_learned_potential_alone": {"barrier_in_all_three_directions_without_size_correction_eV": null, "energies_along_the_limiting_hop_without_size_correction_eV": [0.01, 0.52, 1.76, 2.97, 2.61, 2.29, 2.57, 2.96, 1.83, 0.58, 0.01], "limiting_hop_bows_by_Å": 1.8}}, "ground_state": {"method": "r²SCAN", "program": "dft", "energy_above_hull_meV_per_atom": 0, "magnetic_order": "none"}, "notes_on_the_results": {"notes": ["The path also needs 1 other kind of hop, with a lower saddle, which this calculation left to the potential. The search tries no hop longer than 7.5 Å, and the 2.97 eV hop is nearly that long, so it may have missed a lower path.", "The barrier isn't corrected for the strain between the defect and its periodic copies, which is often worth 0.1 eV. The potential's correction, from a cell of 252 atoms (15.4 Å), wasn't applied, since its energies shift there against each other by up to 0.33 eV, which is more than strain would explain, so the cell's size may matter more than usual. The potential's own barrier is about the same in both cells, at 2.97 and 2.96 eV. By a sum over point charges, the charge's interaction with its copies makes the barrier too high by about 1.7 eV divided by the static permittivity, which wasn't calculated.", "In the potential, and before any correction for the cell's size, the limiting hop has a resting place on the way, 0.68 eV below the saddle.", "On the potential's vacancy and saddle, r²SCAN found forces of 0.23 eV/Å (rms). Relaxing them in r²SCAN moved atoms by up to 0.10 Å. That took 1 step for the vacancy and 1 step for the saddle.", "Of 2 candidate hops, the potential has a finished band for each. With no correction for the cell's size, it has the limiting hop's top at 2.97 eV. The lowest hop that this calculation left to the potential is one of 5.01 Å along c, with its top at 1.70 eV.", "The easiest path, which crosses the crystal along c, takes 1.64 eV, by a calculation that rests partly on structures which only the potential relaxed.", "The potential's own barrier has no value, since the top of a hop that may decide the barrier changes from 1.70 to 1.37 eV between supercells of 84 and 252 atoms. Taken as they stand, its energies give 2.97 eV in this supercell."]}, "run_times": {"this_property": ["The learned potential PET-MAD, relaxations and nudged elastic bands for a vacancy's hops, then single points of the smaller cell in PET-OMat (83 atoms, at least 2 paths, minima and saddles relaxed again with 251 atoms): 10 min on 16 vCPUs (AMD EPYC).", "The learned potential PET-MAD, finite-difference Hessian to precondition DFT's steps, 2 runs (83 atoms): 84 to 85 s each on 4 vCPUs (AMD EPYC).", "r²SCAN single point, 5 runs (83 atoms, 1 k-point, charged cell): 19 to 26 s each on 4 vCPUs (AMD EPYC), summing to 1.9 min.", "Together these used 3.0 vCPU-hours."]}}